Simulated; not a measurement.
{"material": "amorphous Hf₅₃Zr₄₇ oxide", "family": "amorphous high-κ oxides", "design": {"base": "Zr", "second": "Hf", "second_percent": 53, "third": null, "third_percent": 0, "fourth": null, "fourth_percent": 0, "nitrogen": 0}, "nominal_atomic_percent": {"Hf": 17.67, "O": 66.67, "Zr": 15.67}, "method": "One cell of this glass, which learned potentials quenched from the melt and DFT then relaxed. One cell's values scatter about the glass's. Springs kept the hot anions from pairing. So fast a quench leaves more disorder than a real glass has, and the composition may really crystallise or unmix. VASP then calculated the cells in r²SCAN+rVV10 at one k-point, without spin. A cell counts as relaxed if no force is over 0.15 eV/Å. A learned potential proposes how the ions follow a strain or a field, and directions in which it slides are pinned. That can leave one cell's modulus a fifth too high. The moduli are Voigt's averages, an upper bound. Neighbours are counted within 1.32 times the cation's usual distance to its three nearest anions, and their means are over the cations. The mean bond length averages each kind of bond's median. The formation energy is from the elements' crystals and molecules, whose runs had their own cutoff and k-meshes, with no correction. The electrons' responses are plain r²SCAN's. The spectrum is of independent electrons on a finer mesh, with the empty bands raised by HSE06's shift. Tauc's line is fitted where α is 30,000 to 200,000 per cm, and no gap is given where it ends well below the cells' lowest transitions. The index is at 633 nm, from ε∞ in a finite field, with that spectrum's dispersion.", "check_against_measurements": {"summary": "Against measurements on dense films and bulk glasses of oxides and oxynitrides, this method's mean error, and its root-mean-square error in a change, were: density 1% low and 5% (45 cases); Young's modulus 18% low and 21% (29 cases); index 1% high and 3% (34 cases); dielectric constant κ 3% low and 37% (76 cases); Tauc gap 13% low and 23% (31 cases, and 1 with no value). Over amorphous materials of all sorts, they were 1% high and 2% for 50 bond lengths, and 1% high and 13% for 53 coordination numbers. No formation energy or thermal conductivity was compared.", "properties": {"density": {"bar": "met", "least_change_taken_as_resolved": "12%"}, "Young's modulus": {"bar": "missed, with an error in a change of 21% (23% among films), against a bar of 11% and 64% for predicting no change", "least_change_taken_as_resolved": "26%"}, "refractive index": {"bar": "missed, with an error in a change of 4.1% among films, against a bar of 3.5% and 19% for predicting no change", "least_change_taken_as_resolved": "7%"}, "dielectric constant κ": {"bar": "missed, with an error in a change of 37% (45% among films), against a bar of 15% and 90% for predicting no change", "least_change_taken_as_resolved": "57%"}, "Tauc gap": {"bar": "missed, with an error in a change of 23%, against a bar of 9% and 39% for predicting no change", "least_change_taken_as_resolved": "26%"}, "mean bond length": {"bar": "missed, with an error in a change of 2.7% among films, against a bar of 2% and 22% for predicting no change", "least_change_taken_as_resolved": "4%"}, "mean coordination number": {"bar": "missed, with an error in a change of 13% (15% among films), against a bar of 10% and 69% for predicting no change", "least_change_taken_as_resolved": "17%"}}}, "known_limit": "In the comparison with measurements, five of nine films with much La or Zr had a calculated κ of 1.6 to 1.8 times the measured one, though two of LaLuO₃ had a third too little. So a rise in κ that comes from adding either may not be real.", "atoms_in_the_cell": {"Hf": 18, "O": 68, "Zr": 16}, "density_g_per_cm3": 7.667, "youngs_modulus_gpa": 146.136, "mean_coordination": 6.5, "mean_bond_length_angstrom": 2.112, "formation_energy_ev_per_atom": -3.698, "bulk_modulus_gpa": 131.945, "shear_modulus_gpa": 55.548, "failures": [], "structure_from_the_learned_potential": {"cubic_cell_side_angstrom": 10.812, "positions_angstrom": {"Hf": [[9.953, 4.221, 0.762], [9.378, 0.849, 8.862], [7.147, 6.121, 0.396], [2.416, 1.18, 3.297], [1.117, 3.732, 8.374], [8.969, 5.192, 8.462], [2.646, 6.937, 7.055], [5.668, 8.343, 6.329], [7.289, 10.421, 0.49], [4.418, 2.617, 8.117], [5.494, 1.463, 3.103], [10.503, 8.185, 6.531], [4.476, 9.154, 3.519], [10.3, 4.984, 5.224], [2.22, 3.339, 1.115], [3.947, 0.452, 0.336], [5.225, 4.592, 2.638], [4.135, 5.354, 10.174]], "O": [[0.482, 0.54, 3.334], [1.906, 3.097, 3.17], [10.243, 8.307, 10.216], [7.773, 10.31, 9.355], [4.558, 6.589, 6.437], [7.757, 8.295, 0.354], [2.568, 10.108, 4.375], [0.902, 4.919, 1.542], [2.115, 1.144, 1.181], [6.642, 3.08, 2.638], [9.575, 6.855, 5.253], [8.397, 1.505, 10.601], [8.55, 8.121, 3.142], [0.408, 2.644, 0.397], [2.556, 2.313, 7.6], [5.278, 6.998, 10.63], [9.99, 2.928, 5.124], [1.377, 10.404, 7.278], [4.423, 2.041, 10.062], [3.456, 5.21, 1.415], [8.8, 1.017, 6.872], [3.735, 8.832, 7.38], [8.927, 10.312, 1.694], [4.752, 9.926, 5.322], [9.349, 7.088, 7.794], [9.394, 2.627, 2.083], [1.458, 7.752, 5.531], [8.928, 0.849, 4.121], [7.806, 4.336, 7.121], [10.676, 2.21, 8.205], [1.666, 1.611, 5.369], [3.278, 6.826, 9.08], [6.057, 1.189, 0.928], [10.271, 9.624, 5.02], [10.578, 4.691, 9.677], [1.058, 7.771, 8.059], [7.074, 6.83, 6.129], [4.145, 2.666, 2.04], [3.712, 4.944, 3.973], [2.542, 4.029, 9.926], [4.652, 3.53, 6.26], [7.303, 9.792, 5.895], [6.638, 2.092, 8.444], [6.307, 4.86, 4.546], [0.528, 9.496, 1.701], [6.402, 10.358, 2.923], [9.12, 6.118, 1.099], [4.782, 0.757, 7.305], [6.237, 8.544, 8.274], [5.172, 4.488, 8.655], [3.984, 1.714, 4.53], [0.405, 7.229, 2.802], [5.313, 9.762, 0.027], [2.336, 4.878, 7.003], [6.687, 1.751, 4.864], [6.495, 6.141, 2.337], [1.311, 5.088, 4.594], [10.786, 0.154, 10.172], [5.959, 7.992, 4.181], [10.574, 4.794, 7.168], [7.573, 6.446, 9.268], [4.027, 0.007, 2.374], [2.898, 9.892, 9.943], [5.755, 4.456, 0.465], [8.126, 4.221, 10.402], [9.856, 9.645, 7.996], [2.991, 7.862, 3.05], [8.847, 4.843, 3.772]], "Zr": [[9.775, 8.116, 1.364], [6.676, 2.701, 10.386], [6.802, 0.858, 6.623], [4.541, 8.501, 9.387], [10.593, 0.83, 1.345], [2.832, 3.612, 5.269], [3.063, 0.117, 6.335], [0.967, 9.475, 9.151], [1.004, 9.011, 3.642], [8.064, 9.864, 3.963], [2.07, 5.976, 2.903], [8.352, 2.844, 3.781], [6.017, 5.05, 6.557], [10.495, 1.0, 5.503], [8.389, 8.356, 9.076], [7.588, 6.52, 4.168]]}}, "structure_relaxed_by_dft": {"cubic_cell_side_angstrom": 10.765, "positions_angstrom": {"Hf": [[9.907, 4.172, 0.764], [9.214, 0.866, 8.841], [7.116, 6.116, 0.388], [2.409, 1.194, 3.277], [1.1, 3.657, 8.278], [8.949, 5.205, 8.426], [2.608, 6.9, 7.02], [5.634, 8.27, 6.28], [7.225, 10.336, 0.585], [4.374, 2.626, 8.136], [5.498, 1.436, 3.086], [10.456, 8.2, 6.488], [4.453, 9.153, 3.546], [10.268, 5.015, 5.19], [2.24, 3.322, 1.058], [3.929, 0.45, 0.336], [5.233, 4.552, 2.626], [4.104, 5.362, 10.125]], "O": [[0.581, 0.388, 3.188], [1.872, 3.098, 3.101], [10.145, 8.29, 10.136], [7.72, 10.281, 9.397], [4.537, 6.511, 6.479], [7.704, 8.255, 0.38], [2.637, 10.045, 4.411], [0.909, 4.908, 1.483], [2.136, 1.152, 1.143], [6.665, 3.036, 2.592], [9.51, 6.863, 5.229], [8.358, 1.562, 10.592], [8.49, 8.105, 3.122], [0.434, 2.626, 0.334], [2.536, 2.212, 7.534], [5.257, 6.993, 10.556], [9.935, 2.987, 5.216], [1.308, 10.351, 7.218], [4.338, 2.107, 10.099], [3.444, 5.182, 1.387], [8.547, 1.01, 6.907], [3.698, 8.788, 7.26], [8.919, 10.295, 1.729], [4.895, 10.035, 5.343], [9.302, 7.095, 7.747], [9.432, 2.61, 2.111], [1.446, 7.696, 5.492], [9.036, 0.92, 4.206], [7.822, 4.299, 7.109], [10.623, 2.064, 7.858], [1.626, 1.622, 5.303], [3.236, 6.831, 9.042], [5.995, 1.167, 0.929], [10.257, 9.617, 4.986], [10.514, 4.551, 9.595], [1.04, 7.75, 8.022], [7.042, 6.776, 6.122], [4.14, 2.664, 2.069], [3.724, 4.918, 3.955], [2.532, 4.017, 9.798], [4.657, 3.475, 6.273], [7.353, 9.642, 5.824], [6.527, 2.071, 8.45], [6.324, 4.779, 4.533], [0.578, 9.367, 1.561], [6.42, 10.266, 2.895], [9.112, 6.089, 1.053], [4.692, 0.714, 7.426], [6.199, 8.578, 8.213], [5.189, 4.48, 8.65], [3.973, 1.733, 4.528], [0.388, 7.189, 2.818], [5.279, 9.698, 0.038], [2.355, 4.798, 6.999], [6.684, 1.666, 4.804], [6.492, 6.113, 2.33], [1.336, 5.06, 4.586], [10.703, 0.213, 10.076], [5.793, 7.855, 4.193], [10.571, 4.828, 7.142], [7.507, 6.437, 9.2], [4.013, 0.017, 2.369], [2.873, 9.868, 9.865], [5.715, 4.463, 0.478], [8.08, 4.235, 10.367], [9.766, 9.661, 7.945], [2.962, 7.864, 3.008], [8.844, 4.844, 3.717]], "Zr": [[9.738, 8.063, 1.364], [6.618, 2.715, 10.36], [6.603, 0.711, 6.542], [4.497, 8.492, 9.326], [10.591, 0.824, 1.307], [2.849, 3.581, 5.237], [3.019, 0.152, 6.35], [0.912, 9.435, 9.147], [1.048, 8.997, 3.581], [8.178, 9.892, 3.961], [2.059, 5.944, 2.876], [8.358, 2.837, 3.804], [6.016, 5.0, 6.559], [10.429, 1.098, 5.799], [8.31, 8.339, 9.018], [7.558, 6.503, 4.15]]}}, "run_times": ["melt and quench on the learned potential PET-MAD-S 1.6 (with VASP's single points, to correct its pressure), 4 runs (102 atoms): 6,492 to 8,487 s each on 4 vCPUs (AMD EPYC, Intel Xeon).", "r²SCAN+rVV10 relaxation in VASP, 6 runs (102 atoms): 265 to 737 s each on 16 vCPUs (AMD EPYC, Intel Xeon).", "r²SCAN response to a field in VASP, 4 runs (102 atoms): 1,062 to 2,627 s each on 16 vCPUs (AMD EPYC, Intel Xeon).", "r²SCAN+rVV10 force constants in VASP, 4 runs (102 atoms): 461 to 598 s each on 16 vCPUs (Intel Xeon).", "r²SCAN+rVV10 elastic constants in VASP, 6 runs (102 atoms): 840 to 8,031 s each on 16 vCPUs (AMD EPYC, Intel Xeon).", "HSE06 levels in VASP, 4 runs (102 atoms): 199 to 221 s each on 16 vCPUs (AMD EPYC).", "r²SCAN optical spectrum in VASP, 4 runs (102 atoms): 927 to 1,144 s each on 16 vCPUs (AMD EPYC).", "melt and quench on the learned potential PET-MAD-S 1.6, 2 runs (102 atoms): 3,666 to 9,513 s each on 4 vCPUs (AMD EPYC, Intel Xeon)."]}